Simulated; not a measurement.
{"formula": "Yb2Cu4As3", "space_group": "P-62m", "property": "optical response and colour of a metal", "method": {"name": "r²SCAN", "program": "dft", "known_error": "In our tests on 21 metals, its reflectance near 633 nm missed the measured one by 4 percentage points in the median, but by 19 to 28 in copper, TiN and AuAl₂, and in an earlier test by 38 in VN."}, "notes": ["The spectrum is that of independent particles, without local fields or spin–orbit coupling. The free electrons' damping isn't calculated, but taken as 0.1 eV. The transitions between bands are smeared by 0.1 eV, and their lifetimes, which would smooth peaks and dips, are left out.", "A reflectance is a flat surface's at normal incidence, and the colour is that of its mirror reflection in daylight. They and ε are means over polarisations. The film is free-standing and has that mean ε, and the sunlight is AM1.5G. The sphere is far smaller than the wavelength, and a value for a range is a mean over photon energy. The dip is the lowest clear local minimum from 390 to 750 nm, and its place is only rough.", "r²SCAN puts the filled d bands of Cu too high, so any transitions from them begin too low, in a true metal by some tenths of an eV. Correlation, which makes the electrons of a narrow f band heavier, is left out, so the real plasma energies are probably lower. r²SCAN misplaces the f levels of Yb, so the transitions from or to them are unreliable.", "The lowest plasmon is taken as the first energy at which ε₁ rises through zero with an ε₂ under 2, or under 5 if that zero is sharp. The strongest peak of energy loss can lie far higher. Over 8 eV ε₁ often grazes zero, so the plasmon can be many eV wide, and another zero could have counted. Its energy hasn't been tested against measurement.", "The remaining notes are on the crystal's structure and ground state.", "r²SCAN binds trivalent Yb too weakly, by about 0.6 eV for each Yb atom beyond its usual error, and divalent YbCl₂ by 0.4, in our tests against measurement. It also puts Yb's filled 4f levels too high, which narrows the gap of a compound of divalent Yb or closes it."], "caution": "The crystal's structure or ground state is in some doubt; see the notes after the results.", "values": {"unscreened_plasma_energy_of_free_electrons_eV": 1.82, "least_unscreened_plasma_energy_over_polarisations_eV": 1.43, "polarisation_of_plasmon_and_onset": "along c", "lowest_plasmon_eV": 15.9, "interband_onset_eV": null, "reflectance_percent": {"450 nm": 46, "550 nm": 42, "633 nm": 37, "650 nm": 36}, "permittivity_at_633_nm": {"ε1": 12, "ε2": 9.3}, "dip_in_reflectance": {"wavelength_nm": 670, "reflectance_percent": 35}, "interband_ε2": {"0.5 eV": 28, "0.75 eV": 21, "1 eV": 9.4, "1.25 eV": 8.5, "1.5 eV": 15, "2 eV": 9.8, "3 eV": 15, "5 eV": 8.2}, "colour_CIELAB": {"L*": 71, "a*": -3, "b*": -5, "C*": 6}, "sunlight_absorbed_by_an_opaque_piece_percent": 58, "daylight_through_a_10_nm_film_percent": 31, "width_of_hyperbolic_range_eV": 0.0, "absorption_of_a_small_sphere_in_water_um2_per_um3": {"400 to 700 nm": 10, "700 to 1350 nm": 5.8}, "mean_interband_ε2_from_800_to_2500_nm": 14}, "structure": {"cell": {"a": 13.221, "c": 4.006}, "sites": [["Yb", "2c", "1/3", "2/3", 0], ["Yb", "3f", 0.4351, 0, 0], ["Yb", "3g", 0.8158, 0, 0.5], ["Cu", "1a", 0, 0, 0], ["Cu", "3g", 0.2761, 0, 0.5], ["Cu", "6j", 0.1842, 0.3747, 0], ["Cu", "6k", 0.121, 0.6459, 0.5], ["As", "3f", 0.1768, 0, 0], ["As", "3f", 0.6452, 0, 0], ["As", "6k", 0.1734, 0.4868, 0.5]], "relaxed_in": "r²SCAN", "starting_structure": "a measured one from the Crystallography Open Database"}, "ground_state": {"method": "r²SCAN", "program": "dft", "energy_above_hull_meV_per_atom": 11, "magnetic_order": "none"}, "notes_on_the_results": {"notes": ["The free electrons' plasma energy is 1.82 eV (1.4 across c and 2.4 along c). The plasmon is given for light polarised along c, where the crystal conducts best. That polarisation's ε₁ first rises through zero at 0.57 eV, but with an ε₂ of 25 that is too damped to count as a plasmon. The lowest zero that is sharp, or has little loss, is the plasmon at 15.90 eV.", "Up to 8 eV, the mean ε₂ of the transitions between bands has local peaks of 15 at 1.5 eV and 18 at 2.5 eV. For light polarised along c, the ε₂ of the transitions between bands is already over 1 at 0.3 eV, the lowest energy that is looked at, so no onset is given. A clear window, in which it stays under 1 just above the plasmon, is looked for only where the plasmon lies under 5 eV.", "At 633 nm, depending on the polarisation, it reflects 39% across c and 33% along c, a contrast of 6 points.", "Between 0.5 and 5 eV, a small sphere of it in water absorbs with its most prominent peak at 1.03 eV, where its cross-section for each volume is 7.4 μm² per μm³ and ε is −1.2 + 7.3i for the polarisation that absorbs most. By 5 eV that cross-section has risen further, to 54. The sphere's plasmon needs ε₁ near −3.5 and a small ε₂.", "From 3.70 eV to 4.09 eV, ε₁ is negative for one polarisation and positive for another, and that is the widest of several such stretches. But to count as hyperbolic it has to be larger in size than ε₂ in both, and no such range is 0.05 eV wide. Within that stretch it comes nearest at 3.88 eV, where ε is −0.41 + 11i across c and 2.9 + 11i along c.", "The remaining notes are on the crystal's structure and ground state.", "Spin–orbit coupling takes the ground state's density of states at the Fermi level from 0.45 to 1.40 per eV per atom. So large a change may come from a sharp peak, and is then unreliable."]}, "run_times": {"this_property": ["r²SCAN single point with independent-particle optics (36 atoms, 176 k-points, 559 bands, k·p interpolation between the k-points): 7.6 min on 16 vCPUs (Intel Xeon)."]}}